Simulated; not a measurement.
{"property": "charge levels of a point defect", "host": "zinc-blende GaAs", "formula": "GaAs", "space_group": "F-43m", "defect": "S on a site of As", "symbol": "S_As", "method": "The defects' values and the gaps are calculated by DFT, and not measured. The main ones are the hybrid HSE06's, with r²SCAN's beside them where those were obtained. The program is the DFT code, a plane-wave PAW code, at 420 eV, with one mean-value k-point in each supercell. In every functional the cell is held at r²SCAN's lattice, and the host's sites and the distances between them are r²SCAN's. At each charge r²SCAN relaxed many starts in the small cell (sites, bonds made or broken, spins and random moves), and the best of those in the main cell. HSE06 then relaxed the best few at the charges that might be stable, with further starts where a carrier might settle on one atom. In the main cell the lowest states' energies add r²SCAN's change from that k-point to a 2×2×2 mesh. Charged cells have Kumagai and Oba's correction (Phys. Rev. B 89, 195205), by our own code, with the static permittivity. Band edges are the perfect crystal's in the same functional, a hybrid's from a coarse mesh plus r²SCAN's change to a fine one, and they aren't shifted to the measured gap. As a check of the size, r²SCAN's lowest structures were relaxed again in the large cell. There is no spin–orbit coupling, dispersion term or vibrational energy. Each run's spin is collinear and fixed. Open shells with no net spin were tried only on dangling bonds in a covalent crystal, or where some moments had turned over by themselves. Holes on separate anions were mostly tried only with parallel spins, so their net spin is undecided.", "known_error": "Against 60 measured levels of pairs, most of them in Si and none a deep one in an oxide, this method's HSE06 missed by 0.09 eV on average and by at most 0.42, so close levels or spins may be in the wrong order, and 14 of the 60 came out metastable or at or beyond a band's edge. Against 18 measured binding energies HSE06 missed by 0.21 eV on average and by at most 0.74, nearly always binding too strongly. Other functionals' values weren't checked against measurements. Levels in wide-gap oxides and nitrides are probably less sure, since they move with the share of exact exchange. The large cell moved about 95% of r²SCAN's levels and bindings by 0.09 eV or less, though it tends to move a layered host's further. Searching 61 defects again, with three times the random moves, found a lower state in HSE06 for 5 of them, by 0.2 to 0.5 eV, and at 7 of 183 stable charges.", "definitions": "Each charge has the lowest sites, shape and spin that were found for it, so a level may join states on unlike sites. Levels are thermodynamic. Stable charges, structures and unlabelled values are HSE06's. A level at or just beyond an edge is of a localised state, and may lie inside the real gap, above all where HSE06's is too narrow. Another functional's values are for the same charges, from its own valence band, and may lie outside its own gap. They're left out where no such state was obtained in it, or its lowest isn't counted. A state isn't counted if a carrier has over 30% of its weight spread on the far half of the atoms, so shallow, hydrogen-like levels are missing, and such a donor or acceptor shows as charged across the gap. Nor is one in which the host breaks down at an extreme charge, by joining its anions with more holes than the parts bring or by further atoms leaving their sites, though most that have a milder charge's shape do count, as do most pairs with v_O at +2. Such states weren't searched in full. A state's energy is its cell's less the perfect cell's, with its electrons exchanged at the valence band's top and no reservoir for its atoms. Its nearest atoms are in Å from its middle. An atom's moment is the spin in its share of the cell, which can be a neighbour's dangling bond's. A small v is a vacancy.", "notes_with_values_in_HSE06_unless_they_name_another_method": [], "band_gap_eV": {"HSE06": 1.35, "r2SCAN": 0.96}, "stable_charges_in_HSE06": [1], "charge_transition_levels": [], "states": [{"method": "HSE06, with r²SCAN's change to the finer mesh in its energy", "charge": 1, "stable_for_fermi_levels_eV": [0.0, 1.35], "net_spin_μB": 0, "structure": "One S lies on a 4-fold site of As, with 4 Ga at 2.47 to 2.49 Å.", "energy_eV": {"HSE06": 3953.865}, "of_which_Kumagai_Oba_correction_eV": 0.07, "nearest_atoms": ["S 0.00 0.00 0.00", "Ga 1.43 -1.43 1.43", "Ga -1.43 1.43 1.43", "Ga -1.44 -1.43 -1.43", "Ga 1.43 1.44 -1.44"]}], "search": {"charges_tried": [-1, 0, 1, 2, 3], "r2SCAN_relaxations_in_the_small_cell": 258, "r2SCAN_relaxations_in_the_main_cell": 11, "HSE06_relaxations": 1}, "host_crystal": {"lattice": "relaxed in r²SCAN", "primitive_cell_Å": ["2.8335 -2.8335 0.0000", "-2.8335 0.0000 -2.8333", "2.8335 2.8335 0.0000"], "atoms_Å": ["Ga 0.0000 0.0000 0.0000", "As 1.4167 -1.4167 -1.4167"], "static_permittivity_in_r2SCAN_xx_yy_zz": [13.6, 13.6, 13.6], "supercells": {"small": {"atoms": 64, "nearest_image_Å": 11.3}, "main": {"atoms": 216, "nearest_image_Å": 17.0, "matrix": [[3, 6, 3], [3, 0, 3], [3, 0, -3]], "k_point": [0.23, -0.23, -0.25]}, "large": {"atoms": 440, "nearest_image_Å": 23.7}}}, "run_times": ["search of many r²SCAN relaxations, four at a time, in the small cell, 5 runs (64 atoms): 471 to 2,656 s each on 16 vCPUs (AMD EPYC).", "r²SCAN relaxation, in the main cell: 72 s on 32 vCPUs (AMD EPYC).", "r²SCAN relaxation, in the main cell, 11 runs: 6 to 20 s each on one H100.", "HSE06 band edges, in the primitive cell (2 atoms): 15 s on 32 vCPUs (AMD EPYC).", "r²SCAN band edges, in the primitive cell, 2 runs (2 atoms): 6 to 25 s each on 32 vCPUs (AMD EPYC).", "HSE06 relaxation, in the main cell, 2 runs: 16 to 18 s each on one H100.", "r²SCAN single point, in the main cell on 2×2×2 k-points: 273 s on 32 vCPUs (AMD EPYC).", "r²SCAN single point, in the main cell on 2×2×2 k-points, 5 runs: 11 s each on one H100.", "r²SCAN single point, in the main cell: 5 s on one H100.", "r²SCAN relaxation, in the large cell, 2 runs: 14 to 18 s each on one H100."]}